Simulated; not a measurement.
{"formula": "W3Cr4", "space_group": "I4/mmm", "property": "relaxed structure and formation energy", "method": {"name": "r²SCAN", "program": "dft", "known_error": "On magnetic metals in our tests, it missed measured formation enthalpies by 0.08 eV per atom and volumes by 2% on average. Its competing phases and elements may have used any of our builds. Put on one zero, their energies agreed within 0.13 meV per atom in nine of ten, but about one magnetic run in fifty ended in another state."}, "notes": ["A learned potential took the relaxation's first steps, and DFT finished it. No distortion of lower symmetry was looked for, except any that an order of spins or orbitals brings, so the crystal may be unstable against one.", "The values with spin–orbit coupling rest on a further run, with no atom moved and the spins started along c. All the others leave it out.", "The hull is built from a list of measured and predicted phases of these elements, in the same method. Most of those were relaxed by a learned potential and then loosely by DFT, which in a few left the potential's cell as it was.", "In our tests the cohesive energies of 22 transition metals missed by 0.4 eV per atom on average, and a compound carries its elements' errors in proportion.", "The states at the Fermi level are averaged over about 0.1 eV.", "A label such as W1 counts that element's sites, in the structure's order.", "The formation energy is relative to bcc W and antiferromagnetic bcc Cr.", "Our list of phases has no other structure of this formula, so none was compared.", "r²SCAN puts the magnetic metals Cr, Fe and Co too low in energy beside many of their compounds, so one that has been made can seem unstable, most of all where that element is among its competing phases. In our tests, the formation energies of CoSb, Co₂P, Zr₂Co, HfCo₂, FeGe, FeSi and Cr₃Si lay about 0.1 to 0.2 eV per atom above measured ones, but those of Pt's alloys with Cr or Fe (CrPt₃, FePt, FePt₃ and Fe₃Pt) lay about as far below.", "The magnetic orders were compared without spin–orbit coupling, which is strong on W, and can change which is lowest.", "r²SCAN can give a metal moments that are too large, or that the real one lacks, and can choose the wrong order."], "structure": {"cell": {"a": 3.036, "c": 21.106}, "sites": [["W", "2a", 0, 0, 0], ["W", "4e", 0, 0, 0.2883], ["Cr", "4e", 0, 0, 0.1407], ["Cr", "4e", 0, 0, 0.4297]], "relaxed_in": "r²SCAN", "before_relaxation": {"source": "a calculated one from the Alexandria database", "space_group": "I4/mmm", "cell": {"a": 3.016, "c": 21.062}, "sites": [["W", "2a", 0, 0, 0], ["W", "4e", 0, 0, 0.2902], ["Cr", "4e", 0, 0, 0.1383], ["Cr", "4e", 0, 0, 0.4283]]}}, "values": {"formation_energy_eV_per_atom": 0.185, "energy_above_hull_meV_per_atom": 185, "cohesive_energy_eV_per_atom": 5.22, "band_gap_eV": 0.0, "states_at_fermi_level_per_eV_per_atom": 0.23, "unenhanced_sommerfeld_coefficient_mJ_per_K2_per_mol_of_atoms": 0.55, "density_g_per_cm3": 12.97, "volume_Å3_per_atom": 13.9, "magnetic_order": "antiferromagnetic", "kind_of_order_is_decided_in_this_method": true, "net_moment_μB_per_formula_unit": 0.0, "formation_energy_with_spin_orbit_eV_per_atom": 0.193, "band_gap_with_spin_orbit_eV": 0.0, "states_at_fermi_level_with_spin_orbit_per_eV_per_atom": 0.24, "dimensions_of_bonding": 3, "is_polar": false, "nearest_neighbours_Å": {"Cr–Cr": 2.61, "W–Cr": 2.61}, "neighbours": {"W1": "10 Cr (8 at 2.61 and 2 at 2.97 Å) and 4 W at 3.04 Å", "W2": "6 Cr (4 at 2.62, 1 at 2.98 and 1 at 3.12 Å) and 8 W (4 at 2.69 and 4 at 3.04 Å)", "Cr1": "8 Cr (4 at 2.61 and 4 at 3.04 Å) and 6 W (4 at 2.62, 1 at 2.97 and 1 at 3.12 Å)", "Cr2": "5 W (4 at 2.61 and 1 at 2.98 Å) and 9 Cr (4 at 2.61, 1 at 2.97 and 4 at 3.04 Å)"}, "lowest_mixture_of_other_formulas": [{"formula": "Cr", "share_of_atoms": 0.571}, {"formula": "W", "share_of_atoms": 0.429}], "energy_above_that_mixture_meV_per_atom": 185}, "notes_on_the_results": {"notes": ["Its electrons could fill whole bands, but these overlap the next by at least 0.91 eV."]}, "run_times": {"relaxation_and_ground_state": ["The learned potential PET-OMat, first guess at the structure, which DFT may not use (7 atoms): 7 s on 4 vCPUs (Intel Xeon).", "r²SCAN single point, 13 runs (spin-polarised): from 21 s (7 atoms, 128 k-points) to 3.8 min (7 atoms, 288 k-points, light settings) on 4 vCPUs, summing to 22 min.", "r²SCAN single point, 6 runs (14 atoms, spin-polarised, light settings): from 15 s (162 k-points) to 66 s (196 k-points) on 16 vCPUs, summing to 4.0 min.", "r²SCAN relaxation, 4 runs (7 atoms): from 15 s (1,152 k-points, 4 steps) to 34 s (400 k-points, 7 steps) on 4 vCPUs, summing to 85 s.", "r²SCAN relaxation (14 atoms, 196 k-points, spin-polarised, 7 steps): 17 s on 16 vCPUs (AMD EPYC).", "r²SCAN single point, 9 runs (light settings): from 4 s (7 atoms, 324 k-points) to 31 s (14 atoms, 200 k-points, spin-polarised) on 4 vCPUs, summing to 1.8 min.", "r²SCAN single point, 2 runs: 7 s (7 atoms, 1,152 k-points) and 49 s (14 atoms, 512 k-points, spin-polarised) on 16 vCPUs (AMD EPYC).", "r²SCAN single point with band energies (14 atoms, 512 k-points, bands at 126 k-points, spin-polarised): 25 s on 16 vCPUs (AMD EPYC).", "r²SCAN single point with density of states (14 atoms, 98 k-points, 784-point k-mesh for the density of states, spin-polarised): 23 s on 4 vCPUs (Intel Xeon 6975P-C).", "r²SCAN+SOC single point with density of states (14 atoms, 98 k-points, 784-point k-mesh for the density of states): 12 min on 4 vCPUs (AMD EPYC).", "Together these used 4.0 vCPU-hours."]}}